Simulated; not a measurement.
{"formula": "Ce4PuO10", "space_group": "I4/mmm", "property": "magnetic ground state among collinear orders", "method": {"name": "r²SCAN", "program": "dft", "known_error": "On compounds of Ce, Yb and the actinides in our tests, it told rightly whether a magnet has a net moment or is an antiferromagnet in 29 of 41, and gave moments to 30 of 43 that have no magnetic order."}, "notes": ["The moments are spins alone, and a site's is that within a sphere whose radius is about 0.4 of its atom's shortest bond.", "A label such as Ce2 counts that element's sites, in the structure's order.", "A partly filled 5f shell has several states in r²SCAN, and a calculation can end in one that is up to 0.1 eV per atom above the lowest, with another gap and another ranking of the magnetic orders.", "The moments on plutonium are the spins alone, without the orbital moment, which opposes the spin and is usually as large or larger. The real moments on plutonium, and their order, may be quite different, or they may vanish.", "r²SCAN puts the filled 5f levels of plutonium too high and the empty ones too low, so the real gap may be much wider than r²SCAN's, as it was by 1.5 to 2 eV in our tests of three dioxides."], "caution": "Some of these results are doubtful; see the notes after them.", "structure": {"cell": {"a": 3.839, "c": 27.15}, "sites": [["Ce", "4e", 0, 0, 0.1999], ["Ce", "4e", 0, 0, 0.4003], ["Pu", "2a", 0, 0, 0], ["O", "4d", 0, 0.5, 0.25], ["O", "8g", 0, 0.5, 0.0493], ["O", "8g", 0, 0.5, 0.1498]], "relaxed_in": "r²SCAN", "starting_structure": "a guess, made by putting other elements into another crystal's structure, and relaxing or resizing it with learned potentials"}, "values": {"magnetic_order": "ferromagnetic", "kind_of_order_is_decided_in_this_method": false, "net_moment_μB_per_formula_unit": 4.0, "magnetisation_T": 0.23, "site_moments_μB": {"Ce2": 0.04, "Pu": 3.61}, "list_of_orders": [{"order": "spins opposed in none of the Pu–Pu pairs at 3.84 Å and all at 13.84 Å", "energy_meV_per_magnetic_atom": -0.3}, {"order": "parallel spins", "energy_meV_per_magnetic_atom": 0}, {"order": "spins opposed in 1/4 of the Pu–Pu pairs at 3.84 Å and 1/4 at 13.84 Å", "energy_meV_per_magnetic_atom": 4.1}, {"order": "spins opposed in 1/4 of the Pu–Pu pairs at 3.84 Å and none at 13.84 Å", "energy_meV_per_magnetic_atom": 5.2}, {"order": "spins opposed in all of the Pu–Pu pairs at 3.84 Å and half at 13.84 Å", "energy_meV_per_magnetic_atom": 16.3}]}, "ground_state": {"method": "r²SCAN", "program": "dft", "energy_above_hull_meV_per_atom": null}, "notes_on_the_results": {"notes": ["By their coarse meshes of k-points, the list's energies can be several meV off.", "The magnetic order is undecided, since the lowest states are too close to rank with confidence. One of them has opposed spins and no net moment, and the values are for another.", "This is the lowest state found from ten collinear starts. The list's distances and energies, per Pu, are from rougher runs with fewer k-points, on the structure relaxed from parallel spins. With the full k-points, and relaxed only where that promised a gain, the best other state lies within 0.1 meV per Pu of it. The list leaves out further states, from +5.2 up.", "An order of the f orbitals shifts atoms by up to 0.01 Å, which is averaged out in the structure that is given.", "The f electrons can settle in several states here, and a plain start needn't reach the lowest. So after a first relaxation and search of the magnetic orders, the DFT code searched for it, on coarse settings and with no symmetry imposed. The r²SCAN structure and order were then found again, starting from that search's orbitals, which may have less symmetry than the structure that is given. A lower state may still exist, as in a larger cell. The starts and orders that this record tells of are the second search's. Each search of the orbitals was also tried with a negligible U, of 10⁻⁶ eV, which can change where it ends. The crystal isn't compared with competing phases, since their orbitals weren't searched in that way. The ground state wasn't run with spin–orbit coupling, since such a run can't be started from chosen orbitals here."]}}